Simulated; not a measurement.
{"formula": "LiF", "space_group": "Fm-3m", "property": "relaxed structure and ground state", "method": {"name": "revPBE+D3", "program": "dft", "in_general": "The crystal is relaxed with density functional theory in a plane-wave PAW code, using revPBE+D3, with spin. That is revPBE, a GGA functional, with the D3(BJ) correction for dispersion forces. DFT starts from a learned potential's guess (PET-MAD or PET-OMat) where that lies near the starting structure, and from the starting structure too where the guess goes far. A few collinear magnetic orders are tried wherever a moment survives, and the relaxation keeps the starting symmetry unless such an order lowers it. All this is at 0 K, for perfectly ordered crystals, without zero-point energy, spin–orbit coupling or a Hubbard U."}, "structure": {"cell": {"a": 4.003}, "sites": [["Li", "4a", 0, 0, 0], ["F", "4b", 0.5, 0.5, 0.5]], "relaxed_in": "revPBE+D3", "starting_structure": "a measured one from the Crystallography Open Database", "before_relaxation": {"space_group": "Fm-3m", "cell": {"a": 4.028}, "sites": [["Li", "4a", 0, 0, 0], ["F", "4b", 0.5, 0.5, 0.5]]}}, "values": {"volume_Å3_per_atom": 8.02, "density_g_per_cm3": 2.69, "formation_energy_eV_per_atom": -2.997, "band_gap_eV": 9.45, "least_direct_gap_eV": 9.45, "magnetic_order": "none"}, "measured": ["Measured at an unlisted temperature: a = 4.028 Å (Ott, Zeitschrift für Kristallographie, 1926; COD 1010990). Cells that old were often given in kX units, and so may be 0.2% too short. The relaxed volume is 1.9% smaller."], "notes_on_the_results": {"notes": ["Relaxed LiF: space group Fm-3m, 2 atoms in the primitive cell, 8.02 Å³ per atom, 2.69 g/cm³", "Neighbours: Li has 6 F at 2.00 Å [LiF₆ octahedron]. F has 6 Li at 2.00 Å. The shortest Li–Li distance is 2.83 Å.", "Formation energy: −2.997 eV per atom, from bcc Li (space group Im-3m) and F₂ molecules.", "Magnetism: no moments survive from a start with parallel spins.", "Band gap (revPBE+D3): 9.45 eV, direct, at Γ."]}, "run_times": {"this_calculation": ["revPBE+D3 single point, 2 runs (2 atoms): 1 s (13×13×13 k-mesh) and 2 s (8×8×8 k-mesh, spin-polarised) on 4 vCPUs (Intel Xeon).", "revPBE+D3 relaxation (2 atoms, 8×8×8 k-mesh, 4 steps): 2 s on 4 vCPUs (Intel Xeon).", "revPBE+D3 single point with band energies, 2 runs (2 atoms, 8×8×8 k-mesh): 1 s (bands at 133 k-points) and 1 s (bands at 9 k-points) on 4 vCPUs (Intel Xeon).", "s-dftd3, D3 dispersion energies at several volumes (2 atoms): 1 s on 4 vCPUs (AMD EPYC).", "Together these used 32 vCPU-seconds."]}}